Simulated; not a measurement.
{"formula": "Li2DyNpO6", "space_group": "R-3", "property": "relaxed structure and formation energy", "method": {"name": "r²SCAN", "program": "Our DFT code, and our DFT code for spin–orbit coupling", "known_error": "On compounds of Pa to Cm in our tests, with or without rVV10, it missed over 50 measured formation enthalpies by 0.07 to 0.08 eV per atom and 147 volumes by 2.2% on average."}, "notes": ["A learned potential took the relaxation's first steps, and DFT finished it. No distortion of lower symmetry was looked for, except any that an order of spins or orbitals brings, so the crystal may be unstable against one.", "The values with spin–orbit coupling rest on a further run, with no atom moved. All the others leave it out. With Pa to Cm we haven't tested the coupling's effect on the formation energy against measurement, and it can differ much between functionals and between programs.", "The hull is built from a list of measured and predicted phases of these elements, in the same method. Most of those were relaxed by a learned potential and then loosely by DFT, which in a few left the potential's cell as it was.", "Our list of phases has no other structure of this formula, so none was compared.", "Dy is calculated as trivalent, with its 4f electrons held in the core, so their moment and levels are left out. Its PAW file is pslibrary's, regenerated with an added f projector that was set by agreement with VASP.", "Neptunium has no stable isotope, so this crystal is radioactive.", "Where empty 5f levels set the gap, that in r²SCAN can be far narrower than a hybrid functional's, and we haven't tested it against measurement.", "With spin–orbit coupling a gap in r²SCAN is usually too narrow, so it needn't be nearer the real one than the gap without."], "values": {"formation_energy_eV_per_atom": -2.878, "energy_above_hull_meV_per_atom": 65, "band_gap_eV": 1.42, "gap_is_direct": true, "least_direct_gap_eV": 1.42, "density_g_per_cm3": 6.77, "volume_Å3_per_atom": 12.49, "magnetic_order_without_4f_moments": "none", "formation_energy_with_spin_orbit_eV_per_atom": -2.922, "band_gap_with_spin_orbit_eV": 1.13, "least_direct_gap_with_spin_orbit_eV": 1.15, "dimensions_of_bonding": 3, "is_polar": false, "nearest_neighbours_Å": {"Li–O": 1.97, "Np–O": 2.01, "Dy–O": 2.27}, "neighbours": {"Li": "6 O (3 at 1.97 and 3 at 2.42 Å) [LiO₆ octahedron, uneven bonds, angles 77 to 113°]", "Dy": "6 O at 2.27 Å [DyO₆ octahedron, angles 84 to 96°]", "Np": "6 O at 2.01 Å [NpO₆ octahedron]", "O": "2 Li at 1.97 and 2.42 Å, 1 Np at 2.01 Å and 1 Dy at 2.27 Å"}, "shortest_distances_of_other_pairs_Å": {"Li–Np": 3.12, "Li–Dy": 3.13, "Li–Li": 3.27, "Dy–Np": 3.99}, "lowest_mixture_of_other_formulas": [{"formula": "Li2NpO4", "space_group": "Pnma", "share_of_atoms": 0.467, "formation_energy_eV_per_atom": -2.779, "structure_is_by_analogy": true}, {"formula": "Dy6NpO12", "space_group": "R-3", "share_of_atoms": 0.317, "formation_energy_eV_per_atom": -3.812, "structure_is_from": "Alexandria"}, {"formula": "Li4NpO5", "space_group": "I4/m", "share_of_atoms": 0.167, "formation_energy_eV_per_atom": -2.626, "structure_is_from": "the Materials Project"}, {"formula": "O2", "space_group": "C2/m", "share_of_atoms": 0.05, "formation_energy_eV_per_atom": -0.028, "structure_is_from": "the Materials Project"}], "energy_above_that_mixture_meV_per_atom": 65}, "structure": {"cell": {"a": 5.308, "c": 15.355}, "sites": [["Li", "6c", 0, 0, 0.2038], ["Dy", "3a", 0, 0, 0], ["Np", "3b", 0, 0, 0.5], ["O", "18f", 0.0082, 0.3613, 0.2391]], "relaxed_in": "r²SCAN", "before_relaxation": {"source": "a calculated one from the Alexandria database", "space_group": "R-3", "cell": {"a": 5.369, "c": 15.498}, "sites": [["Li", "6c", 0, 0, 0.2023], ["Dy", "3a", 0, 0, 0], ["Np", "3b", 0, 0, 0.5], ["O", "18f", 0.0073, 0.3648, 0.239]]}}, "notes_on_the_results": {"notes": ["Through its 6 O, Li shares a face with 1 Dy, edges with 3 Li and 3 Np, and corners with 3 Dy. Through its 6 O, Dy shares faces with 2 Li, and corners with 6 Li and 6 Np. Through its 6 O, Np shares edges with 6 Li, and corners with 6 Dy.", "The formation energy is relative to bcc Li, hcp Dy (with weak ferromagnetic 5d moments in r²SCAN; another order or stacking of that metal may lie slightly lower), α-Np and O₂ molecules.", "Formation energies here have false steps from one lanthanide to the next. In our tests against measurement, and relative to La₂O₃, the sesquioxides in plain r²SCAN are bound too weakly by 0.4 eV for each Pr, 0.25 for Nd and 0.1 for Sm, and too strongly for Tb to Tm. The steps are smaller in alloys. The energy above the hull mostly cancels these steps. These calculations overstate the lanthanides' contraction. In our r²SCAN tests against measured cells, insulators' volumes were typically 2% too large with Pr or Nd and 1 to 2% too small with Dy to Tm, against 0.5% too large with Y, La or Lu.", "No moments survive from a start with parallel spins.", "The band gap is direct, at the zone-boundary point k = (0, 0.5, 1). Here k is in the reciprocal axes of the conventional cell.", "The earlier builds can't add it with PAW files that hold 4f electrons in the core. The two runs' gaps are 1.14 eV with the coupling and 1.43 eV without it, and the gap that is given adds that change to the ground state's own."]}, "run_times": {"relaxation_and_ground_state": ["The learned potential PET-OMat, first guess at the structure, which DFT may not use (10 atoms): 10 s on 4 vCPUs (AMD EPYC).", "Our DFT code, r²SCAN single point, 2 runs (10 atoms): 17 s (81 k-points, spin-polarised) and 19 s (7×7×7 k-mesh) on 4 vCPUs (Intel Xeon).", "Our DFT code, r²SCAN single point (10 atoms, 81 k-points, spin-polarised): 10 s on 16 vCPUs (Intel Xeon).", "Our DFT code, r²SCAN relaxation (10 atoms, 81 k-points, 8 steps): 49 s on 4 vCPUs (Intel Xeon).", "Our DFT code, r²SCAN single point with band energies, 3 runs (10 atoms, 81 k-points): from 9 s (bands at 30 k-points) to 19 s (bands at 92 k-points) on 4 vCPUs (Intel Xeon), summing to 38 s.", "Our DFT code, r²SCAN single point with band energies (10 atoms, 4×4×4 k-mesh, bands at 10 k-points): 18 s on 4 vCPUs (Intel Xeon).", "Our DFT code, r²SCAN+SOC single point with band energies (10 atoms, 4×4×4 k-mesh, bands at 10 k-points, with a search for the band edges over many further k-points): 38 s on 4 vCPUs (Intel Xeon).", "Together these used 15 vCPU-minutes."]}}